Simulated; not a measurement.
{"step": "Si–O + NH₃ → Si–NH₂ + H–O", "site": "one of the stack's own Si–O bonds", "place": "2.7 Å into the amorphous SiO₂ from interface 1, amorphous La₂O₃ under amorphous SiO₂", "stack": "amorphous La₂O₃ on amorphous SiO₂", "series": ["the reactions of one bond (at Si124–O60, one of the stack's own Si–O bonds) in a stack of amorphous La₂O₃ on amorphous SiO₂, by the reagent"], "model": "The clean cell has 195 atoms and is 11.0 × 11.0 Å in the plane. It repeats 13 Å of amorphous La₂O₃ and 13 Å of amorphous SiO₂, with no vacuum. The periodic stack has 13 Å of amorphous La₂O₃ and 13 Å of amorphous SiO₂, with two abrupt interfaces and no hydrogen. Both glasses were melted and quenched together, with walls to keep their cations from mixing, on the learned potential NEP89, and then annealed on the learned potential PET-MAD, while a restraint kept the layers from polarising along the normal. This one was chosen from 8 that r²SCAN relaxed, by their energies, gaps, built-in fields and odd coordinations. r²SCAN aged it by keeping whichever of 280 local disturbances lowered it, and relaxed its atoms and its period at a fixed area. It is one model of many possible local structures.", "method": "Plane-wave PAW DFT in our DFT code, with waves that fade out about a cutoff of 510 eV and end at 561, the one k-point (¼, ¼, ¼) and 0.01 eV of Gaussian smearing. A model of springs sketched routes for this step, with its possible partners and the sides from which they meet. PET-MAD and another learned potential followed those, and proposed 2 routes. The meta-GGA r²SCAN took a single point at each one's top, and relaxed the ends of each, with all atoms free in a fixed lattice. It ran a climbing-image nudged elastic band of five inner images on 1 of them. The screened hybrid HSE06 then relaxed that route's ends and band again. The values in the double range-separated hybrid HISS are single points on HSE06's structures. The values in r²SCAN+rVV10 and the GGA RPBE are single points on r²SCAN's structures. The periodic images of each stage's fitted dipole are removed by this study's own model of layered dielectrics. Every functional's start, top and end were solved with a search for lower electronic states. This is one step at one site of one model, and another mechanism can be lower. The energies have no vibrations, tunnelling or temperature.", "known_errors": "Against 10 measured activation energies of H₂'s reaction with dangling bonds and of the H's loss, with zero-point terms, HSE06 was 0.35 eV off on average (16% of their size). That missed our marks, but beat predicting no change between like cases. The others' mean misses were: HISS 0.36 eV (17%), r²SCAN 0.39 eV (18%). At the Si and Ge of a channel, its barriers counted from H₂ in the gas were on average 0.33 eV too low (21%), and its energies to free an H atom 0.48 eV too high (18%). Some of the measured barriers count from H₂ dissolved in the oxide, which could move that first error by 0.1 eV (6%) either way. Those are all in Si, SiGe, SiC or SiO₂, and no other material's, passivant's or step's energy was checked. In 162 cases drawn at random, a wider search from another seed found a top over 0.1 eV lower in r²SCAN for 11, by up to 1.05 eV (65% of its barrier). In 124 cases, VASP's r²SCAN barrier on the same structures differed by 0.01 eV on average (0.9%).", "conventions": "The reaction energy is the end's less the start's. Each is this route's own local minimum, with the reactants or the products side by side, and their lowest form can lie well under it. Atoms keep their numbers in the clean stack, but for added ones and the site's own H, which follow those, and z runs across the layers. Each near atom is given in one periodic image, so a bond may cross the cell's edge. An IAO charge is an atom's charge in our DFT code's intrinsic atomic orbitals.", "bonds_in_HSE06": {"broken": ["La15–N196", "O60–Si124", "N196–H199"], "formed": ["La5–O183", "La15–O172", "O60–H199", "Si124–N196"]}, "barrier_eV": {"HSE06": 2.58, "HISS": 2.8, "r²SCAN": 2.65, "r²SCAN+rVV10": 2.67, "RPBE": 2.59}, "reverse_barrier_eV": {"HSE06": 2.66, "HISS": 2.89, "r²SCAN": 2.6, "r²SCAN+rVV10": 2.57, "RPBE": 2.79}, "reaction_energy_eV": {"HSE06": -0.08, "HISS": -0.09, "r²SCAN": 0.05, "r²SCAN+rVV10": 0.09, "RPBE": -0.19}, "eV over the neutral site alone and NH₃ in the gas": {"start": {"HSE06": -0.3, "HISS": -0.38, "r²SCAN": -0.5, "r²SCAN+rVV10": -0.74, "RPBE": 0.13}, "top": {"HSE06": 2.28, "HISS": 2.42, "r²SCAN": 2.14, "r²SCAN+rVV10": 1.93, "RPBE": 2.73}, "end": {"HSE06": -0.38, "HISS": -0.47, "r²SCAN": -0.45, "r²SCAN+rVV10": -0.64, "RPBE": -0.06}}, "agreement_of_the_functionals": {"spread_of_the_barrier": "0.22 eV, or 9% of HSE06's barrier", "all_give_the_reaction_energy_one_sign": false}, "paths": {"HSE06": {"distance_along_it_angstrom": [0.0, 0.39, 2.99, 7.38, 12.27, 18.1, 20.83], "uncorrected_energy_eV": [0.0, 0.01, 0.46, 0.74, 2.58, 0.04, -0.08], "lengths_angstrom": {"La5–O183": [3.84, 3.81, 3.47, 3.16, 3.3, 3.21, 2.91], "La15–O172": [3.48, 3.45, 3.33, 3.24, 3.24, 3.23, 3.05], "La15–N196": [2.89, 3.04, 4.17, 4.65, 5.19, 4.03, 4.37], "O60–Si124": [1.67, 1.67, 2.95, 3.45, 2.81, 3.77, 3.85], "O60–H199": [4.81, 4.92, 5.15, 4.5, 1.35, 0.96, 0.99], "Si124–N196": [3.4, 3.36, 1.88, 1.87, 1.78, 1.69, 1.68], "N196–H199": [1.01, 1.01, 1.02, 1.02, 1.27, 4.72, 4.97]}}, "r²SCAN": {"distance_along_it_angstrom": [0.0, 2.68, 5.35, 8.84, 12.43, 16.26, 19.71], "uncorrected_energy_eV": [0.0, 0.38, 0.46, 1.3, 2.65, 0.49, 0.05], "lengths_angstrom": {"La5–O183": [3.85, 3.45, 3.07, 3.19, 3.25, 3.12, 2.95], "La15–O172": [3.41, 3.22, 3.19, 3.23, 3.15, 3.24, 3.01], "La15–N196": [2.89, 4.09, 4.41, 4.83, 5.15, 4.53, 4.33], "O60–Si124": [1.67, 1.83, 3.47, 3.35, 2.82, 3.68, 3.79], "O60–H199": [4.84, 4.38, 5.18, 3.91, 1.36, 0.97, 0.99], "Si124–N196": [3.39, 2.23, 1.88, 1.88, 1.79, 1.69, 1.68], "N196–H199": [1.01, 1.02, 1.02, 1.03, 1.27, 4.01, 4.93]}}}, "hydrogen's_vibrations_in_r²SCAN": {"moving_atoms_with_all_others_held": ["H199"], "harmonic_modes_per_cm": {"start": [856, 1220, 3429], "top": ["1045i", 1452, 1582], "end": [793, 1060, 3053]}, "zero_point_energy_to_add_eV": {"barrier": {"H": -0.153, "D": -0.108}, "reverse_barrier": {"H": -0.116, "D": -0.082}, "reaction_energy": {"H": -0.037, "D": -0.026}}}, "rates": {"about": "Estimates as (kT/h) exp(−barrier/kT), with any zero-point term above, and with no entropy or tunnelling. They are for atoms that already lie as at that end, so the supply of a reactant isn't in them. A barrier under 0.15 eV has none, nor has a path with no top between its ends, or an end that is held or that lies over a dip. The isotope ratio is from the harmonic partition functions of the modes above. An error of 0.1 eV is a factor of 18 at 125 °C, and of 6 at 400 °C.", "forward at 125 °C": {"log10_per_second": {"HSE06": -17.8, "HISS": -20.6, "r²SCAN": -18.7, "r²SCAN+rVV10": -18.9, "RPBE": -17.9}, "spread_in_decades": 2.8, "rate_over_that_with_D_for_every_moving_H": 4.0}, "forward at 400 °C": {"log10_per_second": {"HSE06": -5.0, "HISS": -6.7, "r²SCAN": -5.5, "r²SCAN+rVV10": -5.7, "RPBE": -5.1}, "spread_in_decades": 1.7, "rate_over_that_with_D_for_every_moving_H": 2.4}, "reverse at 125 °C": {"log10_per_second": {"HSE06": -19.3, "HISS": -22.2, "r²SCAN": -18.5, "r²SCAN+rVV10": -18.1, "RPBE": -20.9}, "spread_in_decades": 4.1, "rate_over_that_with_D_for_every_moving_H": 3.0}, "reverse at 400 °C": {"log10_per_second": {"HSE06": -5.9, "HISS": -7.6, "r²SCAN": -5.5, "r²SCAN+rVV10": -5.2, "RPBE": -6.9}, "spread_in_decades": 2.4, "rate_over_that_with_D_for_every_moving_H": 2.1}}, "electrons_in_HSE06": {"gap of amorphous La₂O₃, eV": 4.72, "start": {"iao_charges": {"N196": -0.82, "H197": 0.3, "H198": 0.31, "H199": 0.31, "O60": -0.89, "Si124": 1.81}}, "top": {"iao_charges": {"N196": -0.8, "H197": 0.33, "H198": 0.34, "H199": 0.33, "O60": -0.91, "Si124": 1.77}}, "end": {"iao_charges": {"N196": -1.0, "H197": 0.33, "H198": 0.32, "H199": 0.39, "O60": -0.81, "Si124": 1.76}, "localised orbitals over the valence edge of amorphous La₂O₃": [{"eV": -0.43, "spin": "both", "filling": 1.0, "largest_shares": {"N196": 0.42}}]}}, "ends_in_HSE06": {"start": [{"atom": "N196", "bonds_angstrom": {"H199": 1.012, "H198": 1.012, "H197": 1.013, "La15": 2.892}, "bond_angles_degrees": [98.8, 105.7, 106.8, 107.5, 116.9, 119.6]}, {"atom": "H197", "bonds_angstrom": {"N196": 1.013}}, {"atom": "H198", "bonds_angstrom": {"N196": 1.012}}, {"atom": "H199", "bonds_angstrom": {"N196": 1.012}}, {"atom": "O60", "bonds_angstrom": {"Si99": 1.661, "Si124": 1.668, "La36": 2.786}, "bond_angles_degrees": [114.0, 121.9, 123.0]}, {"atom": "Si124", "bonds_angstrom": {"O172": 1.599, "O46": 1.608, "O148": 1.623, "O60": 1.668}, "bond_angles_degrees": [104.7, 105.2, 106.7, 110.3, 115.0, 115.2]}], "end": [{"atom": "N196", "bonds_angstrom": {"H197": 1.005, "H198": 1.006, "Si124": 1.678}, "bond_angles_degrees": [112.1, 121.8, 123.9]}, {"atom": "H197", "bonds_angstrom": {"N196": 1.005}}, {"atom": "H198", "bonds_angstrom": {"N196": 1.006}}, {"atom": "H199", "bonds_angstrom": {"O60": 0.993}}, {"atom": "O60", "bonds_angstrom": {"H199": 0.993, "Si99": 1.623, "La36": 2.496}, "bond_angles_degrees": [85.9, 119.8, 148.5]}, {"atom": "Si124", "bonds_angstrom": {"O148": 1.623, "O46": 1.623, "O172": 1.645, "N196": 1.678}, "bond_angles_degrees": [105.3, 105.6, 107.3, 108.3, 114.7, 115.7]}]}, "near_atoms_in_HSE06_angstrom": {"start": {"H199": [-3.15, 2.03, 0.02], "N196": [-3.05, 2.93, -0.43], "O60": [1.44, 0.72, -0.64], "H198": [-3.9, 3.45, -0.27], "H197": [-2.33, 3.43, 0.08], "Si124": [0.13, 1.71, -0.34], "Si99": [2.1, -0.24, 0.55], "O172": [-1.11, 1.09, -1.15], "O148": [-0.04, 1.7, 1.27], "O43": [0.96, -1.33, 0.89], "O78": [-2.39, -1.17, -1.42], "O150": [2.33, 0.75, 1.81], "Si106": [-1.56, -0.05, -2.25], "Si111": [1.19, 1.77, 2.35], "O181": [-0.2, -0.62, -2.91], "La36": [2.05, 0.44, -3.34], "O46": [0.33, 3.26, -0.74], "O145": [3.51, -0.91, 0.15], "O157": [3.44, 2.05, -2.21], "O151": [3.81, -1.21, -2.92], "La5": [-0.18, -3.05, -3.54], "Si102": [-0.16, 4.56, -1.59], "O80": [5.19, 0.99, -0.34], "Si120": [4.88, 2.09, -1.5], "La15": [-2.96, 3.09, -3.31], "O65": [-1.85, 2.56, 5.13], "O161": [5.09, 3.52, -0.73], "O183": [-1.35, 5.44, -0.88], "Si101": [4.47, 4.9, -0.18], "O192": [-4.11, 3.6, 4.15], "O140": [-3.74, 5.14, -2.09], "O175": [-5.38, -5.26, 0.62]}, "top, those over 0.1 Å from the start": {"H199": [0.0, 0.0, 0.0], "N196": [-1.04, 0.48, 0.54], "O60": [1.17, -0.13, -0.66], "H198": [-1.84, -0.05, 0.19], "H197": [-0.99, 0.44, 1.55], "Si124": [-0.6, 2.02, -0.26], "Si99": [2.2, -0.56, 0.5], "O172": [-0.95, 1.41, -1.74], "O148": [0.67, 2.26, 0.72], "O43": [1.35, -1.66, 1.32], "O78": [-2.48, -0.85, -1.5], "O150": [2.53, 0.68, 1.52], "Si106": [-1.68, 0.12, -2.54], "Si111": [1.46, 1.75, 2.04], "O181": [-0.47, -0.66, -3.26], "La36": [1.84, 0.41, -3.18], "O46": [-1.05, 3.56, -0.44], "O145": [3.68, -1.11, 0.16], "O157": [3.31, 2.0, -2.05], "O151": [3.52, -1.3, -2.89], "La5": [-0.37, -3.19, -3.7], "Si102": [-0.48, 4.75, -1.44], "O80": [5.08, 1.08, -0.17], "Si120": [4.77, 2.13, -1.38], "La15": [-3.08, 3.25, -3.34], "O65": [-1.6, 2.71, 4.92], "O161": [5.02, 3.58, -0.66], "O183": [-1.28, 6.1, -1.04], "Si101": [4.4, 4.95, -0.11], "O192": [-3.88, 3.72, 4.02], "O140": [-3.71, 5.24, -1.96], "O175": [-5.46, -5.1, 0.54]}, "end, those over 0.1 Å from the start": {"H199": [0.73, -0.3, -1.34], "N196": [-2.66, 2.57, 0.89], "O60": [1.62, -0.01, -1.01], "H198": [-3.49, 2.93, 0.45], "H197": [-2.72, 2.6, 1.89], "Si124": [-1.2, 2.37, 0.09], "Si99": [2.15, -0.52, 0.43], "O172": [-1.47, 1.5, -1.29], "O148": [-0.17, 1.68, 1.13], "O43": [1.0, -1.55, 0.91], "O78": [-2.55, -0.94, -1.45], "O150": [2.26, 0.73, 1.44], "Si106": [-1.69, 0.17, -2.24], "Si111": [1.14, 1.72, 2.07], "O181": [-0.25, -0.45, -2.64], "La36": [2.12, 0.53, -3.4], "O46": [-0.47, 3.74, -0.41], "O145": [3.61, -1.16, 0.32], "O157": [3.53, 2.13, -2.22], "La5": [-0.23, -2.95, -3.47], "Si102": [-0.14, 4.75, -1.61], "O80": [5.11, 0.9, -0.35], "La15": [-2.85, 3.16, -3.44], "O161": [5.24, 3.47, -0.62], "O183": [-0.98, 6.15, -1.39], "Si101": [4.61, 4.89, -0.19], "O140": [-3.43, 5.11, -2.09], "O175": [-5.28, -5.2, 0.57]}}, "other_routes_in_r²SCAN": ["Its start relaxed to quite another structure."], "run_times": ["r²SCAN relaxation in our DFT code (195 atoms): 94 s on 16 vCPUs (AMD EPYC).", "r²SCAN single point with a search for lower states in our DFT code, 4 runs (195 to 199 atoms): 114 to 308 s each on 16 vCPUs (AMD EPYC, Intel Xeon).", "sketches of the reaction's routes from a model of springs: 4 s on 2 vCPUs (AMD EPYC).", "searches for saddles and their ends with a learned potential, and not DFT (199 atoms): 85 s on one shared H100.", "r²SCAN single point in our DFT code, 2 runs (199 atoms): 39 to 88 s each on 16 vCPUs (AMD EPYC, Intel Xeon).", "r²SCAN relaxation of a reaction's end in our DFT code, 4 runs (199 atoms): 162 to 536 s each on 16 vCPUs (AMD EPYC, AMD EPYC 9755, Intel Xeon).", "search of the reaction's routes with the learned potential PET-MAD (199 atoms): 853 s on 16 vCPUs (AMD EPYC).", "r²SCAN elastic band in our DFT code (199 atoms): 3,166 s on 16 vCPUs (Intel Xeon).", "HSE06 relaxation in our DFT code (195 atoms): 438 s on 16 vCPUs (AMD EPYC).", "HSE06 single point with a search for lower states in our DFT code (195 atoms): 28 s on one H200.", "HSE06 relaxation of a reaction's end in our DFT code, 2 runs (199 atoms): 318 to 507 s each on 16 vCPUs (AMD EPYC, Intel Xeon).", "HSE06 elastic band in our DFT code (199 atoms): 2,279 s on 32 vCPUs (AMD EPYC).", "HSE06 single point with a search for lower states in our DFT code, 3 runs (199 atoms): 31 to 32 s each on one H100.", "HISS single point with a search for lower states in our DFT code, 3 runs (199 atoms): 45 to 46 s each on one H100.", "HISS single point with a search for lower states in our DFT code (195 atoms): 43 s on one H200.", "RPBE single point with a search for lower states in our DFT code, 4 runs (195 to 199 atoms): 86 to 180 s each on 16 vCPUs (AMD EPYC, Intel Xeon, Intel Xeon 6975P-C).", "r²SCAN+rVV10 single point with a search for lower states in our DFT code, 4 runs (195 to 199 atoms): 139 to 387 s each on 16 vCPUs (AMD EPYC, AMD EPYC 9755, Intel Xeon).", "r²SCAN displacements of hydrogen in our DFT code, 3 runs (199 atoms): 171 to 443 s each on 16 vCPUs (AMD EPYC, Intel Xeon)."]}